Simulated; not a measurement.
{"formula": "Cu2C2N3H2Br2", "space_group": "C2/c", "property": "band gap", "method": {"name": "HSE06, without phonons or spin–orbit coupling", "program": "dft", "known_error": "In our tests on 44 magnetic insulators of 3d metals, HSE06 missed the measured gap, mostly an edge of absorption, by 0.7 eV on average, and was usually too wide."}, "notes": ["Whether the gap is direct is judged in the zone of the magnetic cell, which is twice as large as the crystal's primitive cell and folds its bands.", "The remaining notes are on the crystal's structure and ground state.", "r²SCAN binds monovalent Cu in halides too weakly against divalent Cu and the metal, by 0.3 to 0.5 eV for each Cu atom in our tests against measurement. So it makes the real CuCl, CuBr and CuI unstable, and halides with less Cu too stable.", "r²SCAN can choose the wrong magnetic order, or give one to a crystal that really has none."], "values": {"band_gap_eV": 1.65, "gap_type": "indirect", "least_direct_gap_eV": 1.71, "sizes_of_the_largest_moments_within_atomic_spheres_μB": {"Cu": 0.64}}, "structure": {"cell": {"a": 9.761, "b": 12.402, "c": 7.018, "beta": 131.25}, "sites": [["Cu", "4a", 0, 0, 0], ["Cu", "4e", 0, 0.4552, 0.25], ["C", "8f", 0.0062, 0.2321, 0.4062], ["N", "4e", 0, 0.2994, 0.25], ["N", "8f", 0.0038, 0.1299, 0.3506], ["H", "8f", 0.012, 0.2578, 0.5578], ["Br", "8f", 0.2391, 0.4246, 0.0484]], "relaxed_in": "r²SCAN", "starting_structure": "a measured one from the Crystallography Open Database"}, "ground_state": {"method": "r²SCAN", "program": "dft", "energy_above_hull_meV_per_atom": 151, "band_gap_eV": 0.52, "magnetic_order": "antiferromagnetic"}, "run_times": {"this_property": ["HSE06 single point with band energies (44 atoms, 18 k-points, bands at 10 k-points, spin-polarised): 2.7 min on 32 vCPUs (AMD EPYC)."]}}